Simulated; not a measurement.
{"formula": "Mn4B2S6O25", "space_group": "P-3", "property": "electronic permittivity and Born charges", "method": {"name": "HSE06 perturbation theory, with the ions held, on the structure from r²SCAN+U (U = 1.7 eV on Mn), in its magnetic order", "program": "dft", "known_error": "In our tests of HSE06 on 15 magnetic insulators, beside four in which it gave no value or didn't finish, the electronic permittivity was typically 6% from the measured one, and no crystal's mean error was much over 10%, except in two compounds of Eu, whose values were 20 and 51% too high."}, "notes": ["The indices and the reflectance, at normal incidence, hold well below the gap and above the vibrations, and the polarisability is by Clausius and Mossotti's relation. A single permittivity is a mean over directions, and the single index and the reflectance follow from the mean electronic permittivity. The principal indices are listed lowest first, and the birefringence is their spread.", "Tensors have x along a and y in the plane of a and b, and a Born tensor is that of the atom at its site's listed position, with a row for each direction of the field. An element's sites are numbered in the structure's order.", "The structure's stability wasn't tested in HSE06.", "The remaining notes are on the crystal's structure and ground state.", "In our tests on oxides of divalent Mn or Ni, the gap in r²SCAN with a U was mostly too narrow, by up to 1.8 eV.", "r²SCAN+U can choose the wrong magnetic order, or give one to a crystal that really has none."], "structure": {"cell": {"a": 8.132, "c": 7.786}, "sites": [["Mn", "2d", "1/3", "2/3", 0.0441], ["Mn", "2d", "1/3", "2/3", 0.4571], ["B", "2c", 0, 0, 0.1738], ["S", "6g", 0.0387, 0.345, 0.7509], ["O", "1a", 0, 0, 0], ["O", "6g", 0.0605, 0.87, 0.2535], ["O", "6g", 0.1178, 0.6109, 0.2506], ["O", "6g", 0.1502, 0.4146, 0.9082], ["O", "6g", 0.1535, 0.418, 0.5963]], "relaxed_in": "r²SCAN+U (U = 1.7 eV on Mn)", "starting_structure": "a calculated one from the Open Quantum Materials Database"}, "values": {"electronic_permittivity": 2.59, "refractive_index": 1.61, "principal_refractive_indices": [1.608, 1.611, 1.611], "birefringence": 0.002, "reflectance_below_the_gap": 0.055, "electronic_polarisability_Å3_per_formula_unit": 36.9, "electronic_permittivity_tensor": [[2.59, 0, 0], [0, 2.59, 0], [0, 0, 2.59]], "born_charges_e": [{"site": "Mn1", "mean": 2.57, "tensor": [[2.53, 0.18, 0], [-0.18, 2.53, 0], [0, 0, 2.65]]}, {"site": "Mn2", "mean": 2.63, "tensor": [[2.51, 0.19, 0], [-0.19, 2.51, 0], [0, 0, 2.86]]}, {"site": "B", "mean": 2.92, "tensor": [[2.9, 0.59, 0], [-0.59, 2.9, 0], [0, 0, 2.94]]}, {"site": "S", "mean": 3.84, "tensor": [[4.01, -0.44, 0], [0.45, 3.9, -0.06], [0.02, -0.37, 3.61]]}, {"site": "O1", "mean": -1.76, "tensor": [[-1.05, -0.12, 0], [0.12, -1.05, 0], [0, 0, -3.18]]}, {"site": "O2", "mean": -1.65, "tensor": [[-1.26, 0.61, -0.21], [0.62, -2.72, 0.33], [-0.25, 0.41, -0.96]]}, {"site": "O3", "mean": -1.64, "tensor": [[-2.7, 0.13, -0.01], [0.05, -0.93, 0.02], [-0.05, 0.04, -1.29]]}, {"site": "O4", "mean": -1.47, "tensor": [[-1.18, -0.27, -0.51], [-0.38, -1.45, -0.66], [-0.48, -0.5, -1.77]]}, {"site": "O5", "mean": -1.49, "tensor": [[-1.19, -0.29, 0.51], [-0.4, -1.41, 0.72], [0.51, 0.65, -1.86]]}]}, "ground_state": {"method": "r²SCAN+U", "program": "dft", "energy_above_hull_meV_per_atom": 0, "magnetic_order": "ferrimagnetic"}, "notes_on_the_results": {"notes": ["The remaining notes are on the crystal's structure and ground state.", "Its opposed Mn moments are equal, as in an antiferromagnet, and it counts as ferrimagnetic only because no symmetry relates their sites."]}, "run_times": {"this_property": ["HSE06 single point (37 atoms, 9 k-points, spin-polarised): 35 s on 16 vCPUs (AMD EPYC).", "HSE06 DFPT permittivity and Born charges with their ground state (37 atoms, 9 k-points, further k-points of its own for the field's response, spin-polarised): 4.2 min on 32 vCPUs (AMD EPYC).", "Together these used 2.4 vCPU-hours."]}}